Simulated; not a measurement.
{"material": "YLuO₃/PbSnO₃ on LaLuO₃(001)", "family": "junctions of perovskite oxides", "design": {"substrate": "LaLuO3", "face": "001", "first": "YLuO3", "second": "PbSnO3"}, "junction": "YLuO₃/PbSnO₃ on LaLuO₃(001)", "structure": "perovskite", "substrate": "LaLuO₃", "face": "(001)", "method": {"program": "dft", "version": "0.2.0 for most permittivities and relaxations of superlattices", "settings": "PAW at 520 eV. Each layer is relaxed in r²SCAN as a strained bulk crystal. Its band edges are those of a dielectric-dependent hybrid, which is PBE0 with its share of exact exchange set once to the inverse of the layer's electronic permittivity in r²SCAN. r²SCAN adds the shifts from a finer k-mesh and from spin–orbit coupling. The potentials at the atoms of an r²SCAN superlattice line up the two layers, whose middles are held while the interfaces relax, and the barriers are the mean of its two interfaces'."}, "check_against_measurements": {"summary": "The barrier for holes was compared with five measured junctions (Schafranek et al., 2011; Treske et al., 2015; Baniecki et al., 2017; Kim et al., 2019; Hoffmann et al., 2026), which are too few for a verdict. Two of the five are photoemission values that their authors think 0.3 and 0.4 eV too small, and two more junctions were left out since laboratories disagree. Its mean error was 0.58 eV in a value, more than the measured values' mean size of 0.34 eV, and 0.43 eV in a change between two junctions, which beats predicting no change (0.73 eV) only through one of the five. Two barriers calculated as 1.1 eV were measured as 0.16 and 0.30 eV, and one calculated as −0.54 eV as 0.15 eV. HSE06, which hadn't been chosen beforehand, did better on the same five, with 0.37 eV in a value and 0.16 eV in a change. The barrier for electrons did worse than predicting no change, with a mean error of 1.2 eV on six junctions, whose values were derived from valence offsets and gaps, or from tunnelling fits that their authors call underestimates (Kim et al., 2017 and 2019; Cho et al., 2021). Alloys and the gaps are unchecked.", "properties": {"barrier for holes": {"bar": "missed, with too few cases, an error in a change of 0.43 eV, against a bar of 0.35 and 0.73 for predicting no change, and an error in a value of 0.58 eV, against a bar of 0.17", "least_change_taken_as_resolved": "0.75 eV"}}, "failed": {"barrier for electrons": "an error in a change of 0.83 eV, against a bar of 0.13 and 0.27 for predicting no change"}}, "warnings": "An alloy is one small ordered cell, the interfaces are undoped, and the atoms don't vibrate. Whether a layer could be grown, or would relax its strain, separate or take another structure, is untested. Each bulk layer keeps a centre of inversion, so a ferroelectric is calculated unpolarised. The superlattice's free planes can polarise. In five junctions with a titanate, barring their moves in the plane changed the r²SCAN line-up by up to 0.05 eV. Relaxed in the DFT code's r²SCAN, eleven alloys' lattice constants lay from 0.1% below to 0.8% above the interpolated ones, so an alloy's strains can be out by that much. Two B cations in equal amounts are in rock-salt order, whose gap may be far from a random alloy's. The layers share an AO plane at one interface and a BO₂ plane at the other, and the barriers are the mean of the two. Those planes leave no charge even where the cations' valences differ, so any electron gas is left out.", "definitions": "The barrier for electrons is the second layer's conduction edge less the first's, and that for holes is the first's valence edge less the second's. Of the four methods, the last is the result, and the only one that the check against measurements speaks of. The substrate only sets the lattice in the plane. Strain is positive under tension, against a lattice that in an alloy is interpolated linearly between calculated ones.", "barriers_from_the_first_layer_into_the_second_eV": {"r²SCAN": {"electrons": -2.805, "holes": 0.397}, "HSE06": {"electrons": -2.863, "holes": 0.062}, "dielectric-dependent hybrid": {"electrons": -3.032, "holes": -0.255}, "that hybrid with spin–orbit coupling": {"electrons": -3.057, "holes": -0.134}}, "calculated_alignment": "straddling (type I)", "layers": [{"material": "YLuO₃", "is_an_ordered_model_of_an_alloy": false, "strains_along_the_cell_vectors_in_the_plane_percent": [2.8, 2.8], "principal_strains_in_the_plane_percent": [2.8, 2.8], "strain_along_the_growth_percent": -2.36, "mean_bonds_A": {"Lu–O": 2.23}, "warning": "The spin–orbit shift of a valence edge with Lu 4f in it is r²SCAN's, and is too large. In LaLuO₃ the DFT code gives 0.21 eV in r²SCAN, and 0.04 eV in the hybrid itself.", "mean_B_O_B_angles_degrees": {"in the plane": 137.5, "across the plane": 128.9}, "electronic_permittivity_r2scan": 4.14, "share_of_exact_exchange": 0.242, "orbitals_of_the_edges_r2scan": {"valence": {"O 2p": 0.826, "Lu 4f": 0.168}, "conduction": {"O 2s": 0.22, "O 2p": 0.013, "Lu 5s": 0.011, "Lu 6s": 0.205, "Lu 5d": 0.07, "Y 4s": 0.011, "Y 5s": 0.335, "Y 4d": 0.135}}, "gap_eV": {"r²SCAN": 4.458, "HSE06": 5.494, "dielectric-dependent hybrid": 6.139, "that hybrid with spin–orbit coupling": 6.034}, "structure_before_relaxing_A": {"symbols": ["O", "O", "O", "O", "O", "O", "O", "O", "O", "O", "O", "O", "Lu", "Lu", "Lu", "Lu", "Y", "Y", "Y", "Y"], "cell": [[5.915, 0.0, 0.0], [0.0, 5.915, 0.0], [0.0, 0.0, 8.003379]], "positions": [[1.330875, 1.626625, -0.200094], [4.288375, 1.330875, 0.200094], [1.626625, 4.584125, -0.200094], [4.584125, 4.288375, 0.200094], [0.295736, 0.0, 2.000845], [2.661764, 2.9575, 2.000845], [1.330875, 1.626625, 4.201783], [4.288375, 1.330875, 3.801596], [1.626625, 4.584125, 4.201783], [4.584125, 4.288375, 3.801596], [-0.295736, 0.0, 6.002534], [3.253236, 2.9575, 6.002534], [0.0, 0.0, 0.0], [2.9575, 2.9575, 0.0], [0.0, 0.0, 4.001689], [2.9575, 2.9575, 4.001689], [2.9575, 0.0, 2.000845], [0.0, 2.9575, 2.000845], [2.9575, 0.0, 6.002534], [0.0, 2.9575, 6.002534]]}, "structure_after_relaxing_A": {"symbols": ["O", "O", "O", "O", "O", "O", "O", "O", "O", "O", "O", "O", "Lu", "Lu", "Lu", "Lu", "Y", "Y", "Y", "Y"], "cell": [[5.915, 0.0, 0.0], [0.0, 5.915, 0.0], [0.0, 0.0, 7.944861]], "positions": [[1.033977, 1.92935, 7.434], [3.991477, 1.02815, 0.510861], [1.923523, 4.88685, 7.434], [4.881023, 3.98565, 0.510861], [0.82372, 0.472143, 1.986215], [2.13378, 3.429643, 1.986215], [1.033977, 1.92935, 4.483291], [3.991477, 1.02815, 3.46157], [1.923523, 4.88685, 4.483291], [4.881023, 3.98565, 3.46157], [5.09128, -0.472143, 5.958646], [3.78122, 2.485357, 5.958646], [0.0, 0.0, 0.0], [2.9575, 2.9575, 0.0], [-0.0, 0.0, 3.97243], [2.9575, 2.9575, 3.97243], [2.932935, -0.267224, 1.986215], [0.024565, 2.690276, 1.986215], [2.982065, 0.267224, 5.958646], [-0.024565, 3.224724, 5.958646]]}}, {"material": "PbSnO₃", "is_an_ordered_model_of_an_alloy": false, "strains_along_the_cell_vectors_in_the_plane_percent": [2.71, 2.71], "principal_strains_in_the_plane_percent": [2.71, 2.71], "strain_along_the_growth_percent": -2.43, "mean_bonds_A": {"Sn–O": 2.089}, "mean_B_O_B_angles_degrees": {"in the plane": 161.3, "across the plane": 156.4}, "electronic_permittivity_r2scan": 5.63, "share_of_exact_exchange": 0.178, "orbitals_of_the_edges_r2scan": {"valence": {"O 2p": 0.755, "Pb 6s": 0.236}, "conduction": {"O 2s": 0.113, "O 2p": 0.309, "Sn 5s": 0.531, "Pb 6s": 0.044}}, "gap_eV": {"r²SCAN": 2.05, "HSE06": 2.693, "dielectric-dependent hybrid": 2.852, "that hybrid with spin–orbit coupling": 2.843}, "structure_before_relaxing_A": {"symbols": ["O", "O", "O", "O", "O", "O", "O", "O", "O", "O", "O", "O", "Sn", "Sn", "Sn", "Sn", "Pb", "Pb", "Pb", "Pb"], "cell": [[5.915, 0.0, 0.0], [0.0, 5.915, 0.0], [0.0, 0.0, 8.01444]], "positions": [[1.330875, 1.626625, -0.200372], [4.288375, 1.330875, 0.200372], [1.626625, 4.584125, -0.200372], [4.584125, 4.288375, 0.200372], [0.295733, 0.0, 2.00361], [2.661767, 2.9575, 2.00361], [1.330875, 1.626625, 4.207592], [4.288375, 1.330875, 3.806848], [1.626625, 4.584125, 4.207592], [4.584125, 4.288375, 3.806848], [-0.295733, 0.0, 6.01083], [3.253233, 2.9575, 6.01083], [0.0, 0.0, 0.0], [2.9575, 2.9575, 0.0], [0.0, 0.0, 4.00722], [2.9575, 2.9575, 4.00722], [2.9575, 0.0, 2.00361], [0.0, 2.9575, 2.00361], [2.9575, 0.0, 6.01083], [0.0, 2.9575, 6.01083]]}, "structure_after_relaxing_A": {"symbols": ["O", "O", "O", "O", "O", "O", "O", "O", "O", "O", "O", "O", "Sn", "Sn", "Sn", "Sn", "Pb", "Pb", "Pb", "Pb"], "cell": [[5.915, 0.0, 0.0], [0.0, 5.915, 0.0], [0.0, 0.0, 7.945812]], "positions": [[1.477361, 1.480059, 7.600926], [4.434861, 1.477441, 0.344887], [1.480139, 4.437559, 7.600926], [4.437639, 4.434941, 0.344887], [0.414443, 0.002918, 1.986453], [2.543057, 2.960418, 1.986453], [1.477361, 1.480059, 4.317793], [4.434861, 1.477441, 3.628019], [1.480139, 4.437559, 4.317793], [4.437639, 4.434941, 3.628019], [5.500557, -0.002918, 5.959359], [3.371943, 2.954582, 5.959359], [0.0, 0.0, -0.0], [2.9575, 2.9575, -0.0], [0.0, 0.0, 3.972906], [2.9575, 2.9575, 3.972906], [3.075333, -0.003739, 1.986453], [-0.117833, 2.953761, 1.986453], [2.839667, 0.003739, 5.959359], [0.117833, 2.961239, 5.959359]]}}], "superlattice": {"thicknesses_A": {"PbSnO₃": 21.9, "YLuO₃": 25.8}, "atoms_held": [1, 3, 6, 8, 11, 14, 17, 20, 23, 26, 29, 31, 34, 36, 39, 42, 45, 48, 51, 53, 56, 59, 63, 66, 70, 73, 76, 79, 82, 85, 89, 92, 95, 98, 102, 105, 108, 111, 115, 118], "structure_before_relaxing_A": {"symbols": ["O", "O", "O", "O", "O", "O", "O", "O", "O", "O", "O", "O", "O", "O", "O", "O", "O", "O", "O", "O", "O", "O", "O", "O", "O", "O", "O", "O", "O", "O", "O", "O", "O", "Sn", "Sn", "Sn", "Sn", "Sn", "Sn", "Sn", "Sn", "Sn", "Sn", "Sn", "Pb", "Pb", "Pb", "Pb", "Pb", "Pb", "Pb", "Pb", "Pb", "Pb", "Pb", "O", "O", "O", "O", "O", "O", "O", "O", "O", "O", "O", "O", "O", "O", "O", "O", "O", "O", "O", "O", "O", "O", "O", "O", "O", "O", "O", "O", "O", "O", "O", "O", "O", "O", "O", "O", "O", "O", "O", "Lu", "Lu", "Lu", "Lu", "Lu", "Lu", "Lu", "Lu", "Lu", "Lu", "Lu", "Lu", "Lu", "Y", "Y", "Y", "Y", "Y", "Y", "Y", "Y", "Y", "Y", "Y", "Y", "Y"], "cell": [[5.915, 0.0, 0.0], [0.0, 5.915, 0.0], [0.0, 0.0, 47.671781]], "positions": [[1.477361, 1.480059, 47.326895], [1.477361, 1.480059, 7.600926], [1.477361, 1.480059, 15.546738], [4.434861, 1.477441, 8.290699], [4.434861, 1.477441, 16.236511], [1.480139, 4.437559, 47.326895], [1.480139, 4.437559, 7.600926], [1.480139, 4.437559, 15.546738], [4.437639, 4.434941, 8.290699], [4.437639, 4.434941, 16.236511], [0.414443, 0.002918, 1.986453], [0.414443, 0.002918, 9.932265], [0.414443, 0.002918, 17.878077], [2.543057, 2.960418, 1.986453], [2.543057, 2.960418, 9.932265], [2.543057, 2.960418, 17.878077], [1.477361, 1.480059, 4.317793], [1.477361, 1.480059, 12.263605], [1.477361, 1.480059, 20.209417], [4.434861, 1.477441, 3.628019], [4.434861, 1.477441, 11.573831], [4.434861, 1.477441, 19.519643], [1.480139, 4.437559, 4.317793], [1.480139, 4.437559, 12.263605], [1.480139, 4.437559, 20.209417], [4.437639, 4.434941, 3.628019], [4.437639, 4.434941, 11.573831], [4.437639, 4.434941, 19.519643], [5.500557, 5.912082, 5.959359], [5.500557, 5.912082, 13.905171], [3.371943, 2.954582, 5.959359], [3.371943, 2.954582, 13.905171], [3.371943, 2.954582, 21.850983], [0.0, 0.0, -0.0], [0.0, 0.0, 7.945812], [0.0, 0.0, 15.891624], [2.9575, 2.9575, 7.945812], [2.9575, 2.9575, 15.891624], [0.0, 0.0, 3.972906], [0.0, 0.0, 11.918718], [0.0, 0.0, 19.86453], [2.9575, 2.9575, 3.972906], [2.9575, 2.9575, 11.918718], [2.9575, 2.9575, 19.86453], [3.075333, 5.911261, 1.986453], [3.075333, 5.911261, 9.932265], [3.075333, 5.911261, 17.878077], [5.797167, 2.953761, 1.986453], [5.797167, 2.953761, 9.932265], [5.797167, 2.953761, 17.878077], [2.839667, 0.003739, 5.959359], [2.839667, 0.003739, 13.905171], [0.117833, 2.961239, 5.959359], [0.117833, 2.961239, 13.905171], [0.117833, 2.961239, 21.850983], [1.033977, 1.92935, 23.326337], [1.033977, 1.92935, 31.271198], [1.033977, 1.92935, 39.216059], [3.991477, 1.02815, 24.348059], [3.991477, 1.02815, 32.29292], [3.991477, 1.02815, 40.237781], [3.991477, 1.02815, 0.510861], [1.923523, 4.88685, 23.326337], [1.923523, 4.88685, 31.271198], [1.923523, 4.88685, 39.216059], [4.881023, 3.98565, 24.348059], [4.881023, 3.98565, 32.29292], [4.881023, 3.98565, 40.237781], [4.881023, 3.98565, 0.510861], [0.82372, 0.472143, 25.823413], [0.82372, 0.472143, 33.768274], [0.82372, 0.472143, 41.713135], [2.13378, 3.429643, 25.823413], [2.13378, 3.429643, 33.768274], [2.13378, 3.429643, 41.713135], [1.033977, 1.92935, 28.320489], [1.033977, 1.92935, 36.26535], [1.033977, 1.92935, 44.210211], [3.991477, 1.02815, 27.298768], [3.991477, 1.02815, 35.243629], [3.991477, 1.02815, 43.18849], [1.923523, 4.88685, 28.320489], [1.923523, 4.88685, 36.26535], [1.923523, 4.88685, 44.210211], [4.881023, 3.98565, 27.298768], [4.881023, 3.98565, 35.243629], [4.881023, 3.98565, 43.18849], [5.09128, 5.442857, 21.850983], [5.09128, 5.442857, 29.795844], [5.09128, 5.442857, 37.740705], [5.09128, 5.442857, 45.685566], [3.78122, 2.485357, 29.795844], [3.78122, 2.485357, 37.740705], [3.78122, 2.485357, 45.685566], [0.0, 0.0, 23.837198], [0.0, 0.0, 31.782059], [0.0, 0.0, 39.72692], [2.9575, 2.9575, 23.837198], [2.9575, 2.9575, 31.782059], [2.9575, 2.9575, 39.72692], [2.9575, 2.9575, 0.0], [0.0, 0.0, 27.809628], [0.0, 0.0, 35.754489], [0.0, 0.0, 43.69935], [2.9575, 2.9575, 27.809628], [2.9575, 2.9575, 35.754489], [2.9575, 2.9575, 43.69935], [2.932935, 5.647776, 25.823413], [2.932935, 5.647776, 33.768274], [2.932935, 5.647776, 41.713135], [0.024565, 2.690276, 25.823413], [0.024565, 2.690276, 33.768274], [0.024565, 2.690276, 41.713135], [2.982065, 0.267224, 21.850983], [2.982065, 0.267224, 29.795844], [2.982065, 0.267224, 37.740705], [2.982065, 0.267224, 45.685566], [5.890435, 3.224724, 29.795844], [5.890435, 3.224724, 37.740705], [5.890435, 3.224724, 45.685566]]}, "structure_after_relaxing_A": {"symbols": ["O", "O", "O", "O", "O", "O", "O", "O", "O", "O", "O", "O", "O", "O", "O", "O", "O", "O", "O", "O", "O", "O", "O", "O", "O", "O", "O", "O", "O", "O", "O", "O", "O", "Sn", "Sn", "Sn", "Sn", "Sn", "Sn", "Sn", "Sn", "Sn", "Sn", "Sn", "Pb", "Pb", "Pb", "Pb", "Pb", "Pb", "Pb", "Pb", "Pb", "Pb", "Pb", "O", "O", "O", "O", "O", "O", "O", "O", "O", "O", "O", "O", "O", "O", "O", "O", "O", "O", "O", "O", "O", "O", "O", "O", "O", "O", "O", "O", "O", "O", "O", "O", "O", "O", "O", "O", "O", "O", "O", "Lu", "Lu", "Lu", "Lu", "Lu", "Lu", "Lu", "Lu", "Lu", "Lu", "Lu", "Lu", "Lu", "Y", "Y", "Y", "Y", "Y", "Y", "Y", "Y", "Y", "Y", "Y", "Y", "Y"], "cell": [[5.915, 0.0, 0.0], [0.0, 5.915, 0.0], [0.0, 0.0, 47.671781]], "positions": [[1.166263, 1.577392, 47.106289], [1.477361, 1.480059, 7.600926], [1.465601, 1.486708, 15.542865], [4.434861, 1.477441, 8.290699], [4.421397, 1.452751, 16.227631], [1.617052, 4.649029, 46.956426], [1.480139, 4.437559, 7.600926], [1.496708, 4.438795, 15.54857], [4.437639, 4.434941, 8.290699], [4.491693, 4.375899, 16.226158], [0.340494, -0.238213, 1.926981], [0.414443, 0.002918, 9.932265], [0.442883, 0.038091, 17.881131], [2.648874, 2.72729, 2.028493], [2.543057, 2.960418, 9.932265], [2.522897, 2.916111, 17.882476], [1.504491, 1.391458, 4.287313], [1.477361, 1.480059, 12.263605], [1.434232, 1.511223, 20.331766], [4.387717, 1.355537, 3.692762], [4.434861, 1.477441, 11.573831], [4.324204, 1.359366, 19.503382], [1.46238, 4.371135, 4.280046], [1.480139, 4.437559, 12.263605], [1.763173, 4.686844, 20.277841], [4.530028, 4.311373, 3.686283], [4.437639, 4.434941, 11.573831], [4.562591, 4.336572, 19.435869], [5.532742, 5.737824, 5.960435], [5.500557, 5.912082, 13.905171], [3.353139, 2.801993, 5.964311], [3.371943, 2.954582, 13.905171], [3.393206, 2.669261, 21.780832], [-0.06638, -0.039832, -0.110056], [0.0, 0.0, 7.945812], [0.007114, -0.016776, 15.891382], [2.9575, 2.9575, 7.945812], [2.95593, 2.952371, 15.888418], [0.002992, -0.003255, 3.961045], [0.0, 0.0, 11.918718], [0.027698, -0.023548, 19.864711], [2.969191, 2.965021, 3.989905], [2.9575, 2.9575, 11.918718], [2.986706, 3.019135, 19.845277], [2.998821, 6.136767, 2.079463], [3.075333, 5.911261, 9.932265], [3.071275, 5.930476, 17.899526], [5.874843, 3.136625, 2.044007], [5.797167, 2.953761, 9.932265], [5.784198, 2.896502, 17.813437], [2.846766, 0.161255, 5.965298], [2.839667, 0.003739, 13.905171], [0.095135, 3.138111, 5.95584], [0.117833, 2.961239, 13.905171], [0.079771, 2.973533, 21.808002], [1.023143, 1.962462, 23.555162], [1.033977, 1.92935, 31.271198], [0.907868, 1.989426, 39.293926], [3.975557, 1.084395, 24.101853], [3.991477, 1.02815, 32.29292], [3.861278, 0.982691, 40.064784], [4.060273, 0.953483, 0.165172], [2.016617, 5.021714, 23.387565], [1.923523, 4.88685, 31.271198], [1.811689, 4.846614, 39.146461], [4.750802, 4.152502, 24.573426], [4.881023, 3.98565, 32.29292], [4.719376, 4.086048, 40.426175], [4.888921, 3.995257, 0.109185], [0.867322, 0.465581, 25.816628], [0.82372, 0.472143, 33.768274], [0.867704, 0.491654, 41.668024], [2.130635, 3.482738, 25.854423], [2.13378, 3.429643, 33.768274], [2.114293, 3.431204, 41.709035], [1.158489, 1.90087, 28.358072], [1.033977, 1.92935, 36.26535], [1.219537, 1.875906, 44.300095], [4.18836, 1.156935, 27.049635], [3.991477, 1.02815, 35.243629], [4.234966, 1.18382, 42.924607], [2.042805, 4.938243, 28.304047], [1.923523, 4.88685, 36.26535], [2.159625, 5.021504, 44.022868], [5.047868, 3.926627, 27.480179], [4.881023, 3.98565, 35.243629], [5.104961, 3.920861, 43.401164], [5.234638, 5.88444, 21.758951], [5.108745, 5.489865, 29.789671], [5.09128, 5.442857, 37.740705], [5.146126, 5.566615, 45.637343], [3.801842, 2.472278, 29.794009], [3.78122, 2.485357, 37.740705], [3.75645, 2.491856, 45.630883], [0.031806, -0.037433, 23.853503], [0.0, 0.0, 31.782059], [-0.046728, 0.007122, 39.72541], [2.942484, 3.043814, 23.886919], [2.9575, 2.9575, 31.782059], [2.896908, 2.964679, 39.721625], [2.95756, 2.993944, -0.069053], [0.079273, 0.001464, 27.806006], [0.0, 0.0, 35.754489], [0.089872, 0.024066, 43.653082], [3.020311, 2.996431, 27.80262], [2.9575, 2.9575, 35.754489], [3.026895, 2.987177, 43.648926], [2.988628, 5.71006, 25.700947], [2.932935, 5.647776, 33.768274], [2.954073, 5.663642, 41.672293], [0.031517, 2.665301, 25.874906], [0.024565, 2.690276, 33.768274], [0.001628, 2.681816, 41.720595], [3.00653, 0.377714, 21.887065], [2.97213, 0.290487, 29.849703], [2.982065, 0.267224, 37.740705], [2.86612, 0.346127, 45.717238], [5.892705, 3.228851, 29.754482], [5.890435, 3.224724, 37.740705], [5.86677, 3.221805, 45.649959]]}}, "run_times": ["r²SCAN relaxation of a strained layer in the DFT code, 4 runs (20 atoms): 39 to 160 s each on 16 vCPUs (AMD EPYC, Intel Xeon).", "r²SCAN bands and permittivity of a strained layer in the DFT code, 2 runs (20 atoms): 114 to 150 s each on 16 vCPUs (Intel Xeon).", "r²SCAN, HSE06, dielectric-dependent hybrid and spin–orbit levels of a strained layer in the DFT code, 2 runs (20 atoms): 177 to 249 s each on 16 vCPUs (Intel Xeon).", "r²SCAN relaxation of the superlattice (120 atoms): 544 s on 16 vCPUs (Intel Xeon)."]}